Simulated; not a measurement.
{"formula": "PbTiO3", "space_group": "P4mm", "property": "relaxed structure and ground state", "method": {"name": "AM05", "program": "VASP 6.6.1", "in_general": "The crystal is relaxed with density functional theory in VASP, a plane-wave PAW code, using AM05, a GGA functional, with spin. DFT starts from a learned potential's guess (PET-MAD or PET-OMat) where that lies near the starting structure, and from the starting structure too where the guess goes far. A few collinear magnetic orders are tried wherever a moment survives, and the relaxation keeps the starting symmetry unless such an order lowers it. All this is at 0 K, for perfectly ordered crystals, without zero-point energy, spin–orbit coupling, a Hubbard U or long-range dispersion forces. VASP gives the energies, forces and stresses, and our own optimiser moves the atoms and the cell, with the stress corrected for the finite cutoff.", "caveats": ["Spin–orbit coupling, which is left out, may narrow this gap. In our tests on 186 insulators with lead, pooled over methods from PBE and r²SCAN to hybrids and G₀W₀, it took 0.3 eV off the gap in the median, and up to 1.4."]}, "structure": {"cell": {"a": 3.82, "c": 4.561}, "sites": [["Pb", "1a", 0, 0, 0], ["Ti", "1b", 0.5, 0.5, 0.4485], ["O", "1b", 0.5, 0.5, 0.8292], ["O", "2c", 0.5, 0, 0.3427]], "relaxed_in": "AM05", "starting_structure": "a measured one from the Crystallography Open Database", "before_relaxation": {"space_group": "P4mm", "cell": {"a": 3.899, "c": 4.15}, "sites": [["Pb", "1a", 0, 0, 0], ["Ti", "1b", 0.5, 0.5, 0.4618], ["O", "1b", 0.5, 0.5, 0.887], ["O", "2c", 0.5, 0, 0.385]]}}, "values": {"volume_Å3_per_atom": 13.31, "density_g_per_cm3": 7.56, "band_gap_eV": 1.81, "least_direct_gap_eV": 2.9, "magnetic_order": "none"}, "measured": ["Measured at 298 K: a = 3.899 Å and c = 4.150 Å (Yoshiasa et al., Acta Crystallographica B, 2016; COD 2107521). The relaxed volume is 5.5% larger. In the measured cell, the relaxed fractional coordinates put every atom within 0.13 Å of its measured place."], "notes_on_the_results": {"notes": ["Relaxed PbTiO₃: space group P4mm, 5 atoms in the primitive cell, 13.31 Å³ per atom, 7.56 g/cm³", "Neighbours: Pb has 8 O (4 at 2.47 and 4 at 2.81 Å). Ti has 5 O (1 at 1.74 and 4 at 1.97 Å) [TiO₅ square pyramid]. O1 has 1 Ti at 1.74 Å and 4 Pb at 2.81 Å. O2 has 2 Ti at 1.97 Å (152° apart) and 2 Pb at 2.47 Å. The shortest Pb–Ti distance is 3.39 Å, Pb–Pb 3.82 Å and Ti–Ti 3.82 Å.", "Elemental O couldn't be calculated in AM05, so there is no formation energy.", "Magnetism: no moments survive from a start with parallel spins.", "Band gap (AM05): 1.81 eV, indirect, from X to Z. The least direct gap is 2.90 eV, at a point near k = (0.07, 0, 0.5). Spin–orbit coupling, which is left out, may narrow this gap. In our tests on 186 insulators with lead, pooled over methods from PBE and r²SCAN to hybrids and G₀W₀, it took 0.3 eV off the gap in the median, and up to 1.4. Here k is in the reciprocal axes of the conventional cell."]}, "run_times": {"this_calculation": ["VASP, AM05 single point (5 atoms, 5×5×5 k-mesh, spin-polarised, light settings): 17 s on 16 vCPUs (Intel Xeon).", "The learned potential PET-OMat, finite-difference Hessian to precondition DFT's relaxation, 3 runs (5 atoms): 8 to 9 s each on 4 vCPUs (AMD EPYC), summing to 25 s.", "VASP, AM05 relaxation, 3 runs (5 atoms): from 58 s (5×5×5 k-mesh, 4 steps) to 94 s (288 k-points, 3 steps) on 16 vCPUs (AMD EPYC), summing to 3.6 min.", "VASP, AM05 single point with band energies (5 atoms, 150 k-points, bands at 112 k-points): 46 s on 16 vCPUs (AMD EPYC).", "Together these used 77 vCPU-minutes."]}}